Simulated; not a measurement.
{"formula": "C4H8CdO6", "space_group": "P2_1/c", "property": "point defect", "of": {"defect": "O vacancy", "site_is_one_of": [["O", "4e", 0.0211, 0.7391, 0.0195], ["O", "4e", 0.0635, 0.0428, 0.3404], ["O", "4e", 0.1124, 0.5907, 0.5135], ["O", "4e", 0.2572, 0.0905, 0.7963], ["O", "4e", 0.3708, 0.2073, 0.21], ["O", "4e", 0.4581, 0.0363, 0.1995]]}, "method": {"name": "r²SCAN+rVV10 supercell at one k-point, searched from several starting structures in PBEsol, corrected for its size, and set against HSE06's band edges", "program": "VASP 6.6.1, with our DFT code for the band edges and the permittivity, and pydefect 0.10.1 for the correction", "known_error": "Seven anion vacancies' levels were 0.6 eV from measured ones on average; formation energies were 0.5 eV off for Schottky and Frenkel pairs, nearly all in halides, and a like calculation of neutral oxygen vacancies was 0.8 eV off."}, "notes": ["Charges from +2 to −2 were calculated, in a supercell of 152 atoms whose images lie 10.8 Å apart. There, at one mean-value k-point, away from Γ, VASP relaxed 17 defect structures with PBEsol, and then, with r²SCAN+rVV10, the best at each charge that the defect held. A relaxation stops, often at its first step in the second functional, once it is predicted to gain under 4 meV more in the first or 8 meV in the second, and that gain is counted. One that runs out of steps may have up to 50 meV left. The size correction (after Kumagai and Oba) uses a static permittivity of 3.8 to 4.6 by axis. Of the six sites that O has, only three were calculated.", "Only the nearest neighbours are listed, so longer bonds may be left out.", "The remaining notes are on the crystal's structure and ground state.", "The gap in r²SCAN+rVV10 is typically 20 to 30% too narrow, by our tests."], "caution": "Some of these results are doubtful; see the notes after them.", "structure": {"cell": {"a": 7.572, "b": 12.256, "c": 7.812, "beta": 91.34}, "sites": [["Cd", "4e", 0.1746, 0.0907, 0.0783], ["H", "4e", 0.0377, 0.0052, 0.6751], ["H", "4e", 0.0209, 0.1078, 0.4009], ["H", "4e", 0.2406, 0.6239, 0.2318], ["H", "4e", 0.2957, 0.1635, 0.7611], ["H", "4e", 0.3169, 0.6753, 0.7585], ["H", "4e", 0.3652, 0.0444, 0.7913], ["H", "4e", 0.347, 0.6174, 0.037], ["H", "4e", 0.4165, 0.6795, 0.5615], ["C", "4e", 0.1375, 0.691, 0.5516], ["C", "4e", 0.3132, 0.7183, 0.6355], ["C", "4e", 0.3465, 0.661, 0.1595], ["C", "4e", 0.4838, 0.1338, 0.2459], ["O", "4e", 0.0211, 0.7391, 0.0195], ["O", "4e", 0.0635, 0.0428, 0.3404], ["O", "4e", 0.1124, 0.5907, 0.5135], ["O", "4e", 0.2572, 0.0905, 0.7963], ["O", "4e", 0.3708, 0.2073, 0.21], ["O", "4e", 0.4581, 0.0363, 0.1995]], "relaxed_in": "r²SCAN+rVV10", "starting_structure": "a measured one from the Crystallography Open Database"}, "values": {"stable_charges": null, "transition_levels": null, "formation_energy_with_fermi_level_at_valence_band_top_eV": null, "formation_energy_with_fermi_level_in_mid_gap_eV": null}, "ground_state": {"method": "r²SCAN+rVV10", "program": "our DFT code", "energy_above_hull_meV_per_atom": 73, "magnetic_order": "none"}, "notes_on_the_results": {"notes": ["The band edges are HSE06's, by our DFT code, 6.3 eV apart. Aligned by the mean electrostatic potential, HSE06's valence-band top lies 0.82 eV below r²SCAN+rVV10's, and its conduction-band bottom 0.46 eV above r²SCAN+rVV10's, whose gap is 4.98 eV with the supercell's settings. Unless it is said below, a deep level stays put while those edges move, so its depth changes by that edge's shift.", "The defect's levels aren't settled, since at a charge of +1, 0, −1 and −2 a run didn't finish or didn't settle.", "The study goes on without counting those runs of the defect, so none of the numbers below is settled. That leaves no calculated state at a charge of +1, −1 and −2, though one there may be stable. It may lie far lower, so any formation energy below may be far too high, and any charge beyond those that were calculated is a guess. As the Fermi level rises through the gap, the defect's charge goes from +2 to 0. (+2/0) isn't settled: at a charge of +1, a state that holds its electron may be missing. Whatever that state's energy, the charges +2 and 0 cross 2.15 eV above the valence-band top and 4.11 eV below the conduction-band bottom. The charge of 0 may not be stable at all, since the state at a charge of +1 may lie lower.", "At a charge of 0, its 2 nearest H (at first 0.99 Å away) move about 0.5 Å inwards, and two H have formed a bond of 0.76 Å. At a charge of +2, one H atom nearby moves 2.3 Å away from the site, and then has 1 O at 1.00 Å, and 4 atoms have between them formed 2 H–O bonds of 0.97 to 1.00 Å.", "Formation energy, not settled: 1.41 eV with the Fermi level in mid-gap (−2.89 eV at the valence-band top and 1.41 eV at the conduction-band bottom), with a chemical potential, counted from the element at 0 K, of −2.49 eV for O, in equilibrium with elemental C, solid H₂O from the Materials Project, solid CdCO₃ from the Materials Project and solid Cd(OH)₂ from the Materials Project. By these energies the crystal can't form from H₂ and O₂ at 1000 K and 1 bar (−0.71 eV for H and −1.10 eV for O), so, of the growths that its competing phases allow, the one that needs the least of those gases is taken, whether or not it is the best. Where the energy is below zero, the defect would form until it had moved the Fermi level. These energies put the crystal 73 meV per atom above its competing phases of other formulas, so it is taken as level with them, which narrows the chemical potentials' range or fixes them.", "At a charge of +1, 0, −1 and −2 at least one starting structure didn't settle, or rearranged the whole cell, and is left out. It didn't settle on every site, so a lower one may have been missed.", "These further numbers aren't settled. With a calculated band mass of 0.88 free-electron masses, a hydrogen-like model would bind the electron at a charge of +1 by roughly 2.8 eV, though it doesn't hold for so tight an orbit."]}, "run_times": {"this_property": ["Our DFT code, r²SCAN single point, 2 runs (76 atoms): 9 s (16 k-points) and 22 s (60 k-points) on 16 vCPUs (AMD EPYC).", "Our DFT code, r²SCAN single point with band energies, 3 runs (76 atoms): from 13 s (16 k-points, bands at 23 k-points) to 38 s (16 k-points, bands at 47 k-points) on 16 vCPUs (AMD EPYC), summing to 68 s.", "Our DFT code, HSE06 single point with band energies (76 atoms, 8 k-points, bands at 2 k-points): 2.5 min on 32 vCPUs (AMD EPYC).", "Our DFT code, r²SCAN DFPT Γ-point phonons, permittivity and Born charges with their ground state (76 atoms, 16 k-points, further k-points of its own for the field's response): 5.5 min on 16 vCPUs (AMD EPYC).", "pydefect, finite-size charge corrections, 9 runs: 2 to 3 s each on 4 vCPUs (AMD EPYC), summing to 22 s.", "Its runs, timed or not, include those on the perfect crystal, and any on an element, but not those behind its hull of competing phases."]}}